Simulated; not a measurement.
{"material": "P-3m1 TiTe₂(0001) on Pm-3m NbO(110)", "family": "joints between two conductors", "design": {"substrate": "NbO", "film": "TiTe2", "fit": 1}, "method": "One abrupt interface between two stoichiometric slabs in vacuum, at 0 K, with the film strained to the substrate. Indices are on the axes of each space group's standard setting. Each crystal was relaxed beforehand in r²SCAN+rVV10 in VASP. The learned potential PET-MAD ranked its faces and endings, and with D3 chose the arrangement, and but for magnetic metals and some other magnets set the film's thinning and inner displacements and each slab's far face, which DFT holds as they are. r²SCAN+rVV10 in our DFT code (PAW, 480 eV, dipole correction) relaxed up to 6 Å on each side of the interface, and the same atoms of each slab alone, for up to three pairs of endings. The values are those of the pair with the highest work of separation less the cost of its two cuts, which is the potential's less what the bare slabs gain in DFT.", "check_against_measurements": {"summary": "The works were compared with published values for 30 pairs. The 6 pairs of solid elements, whose values rest on estimated surface energies, were 0.27 J/m² off (root mean square), but the 24 of a metal on a carbide, nitride or boride, mostly measured as liquid drops and then raised by 28% (the median by which the solid metals' calculated surface energies exceed their liquids' measured surface tensions), were 1.3 J/m² too high on average, and their differences hardly beat predicting none (1.15 against 1.26 J/m²). The work functions of 41 faces, nearly all of elements, were 0.31 eV off, and 0.11 eV too low on average. Works between other compounds, and the distance, are unchecked. About a fifth of the library was added after this comparison: most of its magnets, ordered alloys and semimetals, every crystal of over 24 atoms, and those with Pr, Nd or a noble gas.", "properties": {"work of separation": {"bar": "missed, with an error in a change of 1.18 J/m², against a bar of 0.45 and 1.44 for predicting no change", "least_change_taken_as_resolved": "1.45 J/m²"}, "contact potential": {"bar": "missed, with an error in a change of 0.41 eV, against a bar of 0.30 and 0.82 for predicting no change", "least_change_taken_as_resolved": "0.45 eV"}}}, "warnings": ["Nothing tests how far the two crystals would react in time, or whether this interface could be grown. Other faces, endings or oxygen contents can give very different values."], "substrate": {"formula": "NbO", "space_group": "Pm-3m", "lattice_lengths_A": [4.208, 4.208, 4.208], "face": "(110)", "cells_in_the_ending": 1, "outer_planes_before_relaxing": "NbO, NbO at 1.5 Å, Nb₂O₂ at 3.0 Å (the cut goes through a plane of Nb₂O₂, and leaves it partly filled, with NbO)", "on_the_relaxed_bare_face": "each element's outermost atom lies at a depth of 0.0 Å for O and 0.4 Å for Nb", "bare_work_function_eV": 2.54}, "film": {"formula": "TiTe2", "space_group": "P-3m1", "lattice_lengths_A": [3.782, 3.782, 6.66], "face": "(0001)", "cells_in_the_ending": 1, "outer_planes_before_relaxing": "Te, Ti at 1.7 Å", "on_the_relaxed_bare_face": "each element's outermost atom lies at a depth of 0.0 Å for Te and 1.7 Å for Ti", "note": "The lattice lengths are the unstrained crystal's, and the bare levels the strained film's.", "bare_work_function_eV": 5.04}, "fit": "12 cells of TiTe₂(0001) on 6 of NbO(110), with [1-210] along [1-10], in 150.3 Å² and 216 atoms; the film is strained by +4.9% and −3.6% in the plane and −0.1% along its normal", "values": {"work_of_separation_J_per_m2": 0.96, "shortest_distance_across_A": 2.81, "contact_potential_eV": 2.5}, "standard_errors": {}, "definitions": {"work_of_separation_J_per_m2": "The energy to part the interface into two relaxed slabs, with the film still strained.", "shortest_distance_across_A": "The shortest distance between an atom of the substrate and one of the film.", "contact_potential_eV": "The film's work function less the substrate's, on the bare faces that join."}, "search": ["the learned potential PET-MAD, with D3's dispersion, relaxed 32 placings, and has a work of separation of 0.89 J/m² for this one", "NbO ends, before relaxing and in one cell of its face, in NbO, NbO at 1.5 Å, Nb₂O₂ at 3.0 Å (the cut goes through a plane of Nb₂O₂, and leaves it partly filled, with NbO)", "TiTe₂ ends, before relaxing and in one cell of its face, in Te, Ti at 1.7 Å"], "other_endings": [], "bonding": "shortest distance across 2.81 Å (Te–Nb, the film's atom first); contacts within 1.17 times their covalent radii and 0.7 Å of both atoms' shortest: Te–Nb 6.7 per nm² at 2.81–3.40 Å", "structure": {"cell_A": [[0.0, 11.903, 0.0], [-12.625, 0.0, 0.0], [0.0, 0.0, 38.4]], "symbols": "Nb O Nb O Nb Nb O O Nb O Nb Nb O O Nb O Nb Nb O O Nb O Nb O Nb O Nb O Nb Nb O O Nb O Nb Nb O O Nb O Nb Nb O O Nb O Nb O Nb O Nb O Nb Nb O O Nb O Nb Nb O O Nb O Nb Nb O O Nb O Nb O Nb O Nb O Nb Nb O O Nb O Nb Nb O O Nb O Nb Nb O O Nb O Nb O Nb O Nb O Nb Nb O O Nb O Nb Nb O O Nb O Nb Nb O O Nb O Nb O Nb O Nb O Nb Nb O O Nb O Nb Nb O O Nb O Nb Nb O O Nb O Nb O Te Ti Te Te Ti Te Te Ti Te Te Ti Te Te Ti Te Te Ti Te Te Ti Te Te Ti Te Te Ti Te Te Ti Te Te Ti Te Te Ti Te Te Ti Te Te Ti Te Te Ti Te Te Ti Te Te Ti Te Te Ti Te Te Ti Te Te Ti Te Te Ti Te Te Ti Te Te Ti Te Te Ti Te", "substrate_atoms": 144, "positions_from_the_learned_potential_A": [[-6.32, 1.37, 7.53], [-8.43, 1.12, 7.11], [-8.42, 0.1, 8.86], [-6.32, 2.93, 8.7], [-6.32, 4.39, 10.14], [-6.32, 1.42, 10.18], [-8.42, 1.4, 10.36], [-8.42, 4.31, 10.01], [-8.41, 3.01, 11.7], [-6.32, 11.86, 11.68], [-6.31, 1.49, 13.18], [-6.31, 4.46, 13.18], [-8.42, 4.46, 13.18], [-8.42, 1.49, 13.18], [-8.43, 0.03, 14.67], [-6.33, 2.94, 14.67], [-6.33, 4.38, 16.2], [-6.31, 1.42, 16.23], [-8.41, 1.4, 16.3], [-8.43, 4.4, 16.06], [-8.34, 3.08, 17.6], [-6.32, 11.88, 17.69], [-6.34, 4.5, 18.95], [-8.48, 4.55, 18.94], [-6.32, 7.32, 7.53], [-8.43, 7.07, 7.11], [-8.42, 6.05, 8.86], [-6.32, 8.88, 8.7], [-6.32, 10.34, 10.14], [-6.32, 7.37, 10.18], [-8.42, 7.35, 10.36], [-8.42, 10.27, 10.01], [-8.41, 8.96, 11.7], [-6.32, 5.91, 11.68], [-6.31, 7.44, 13.18], [-6.31, 10.42, 13.18], [-8.42, 10.42, 13.18], [-8.42, 7.44, 13.18], [-8.43, 5.99, 14.67], [-6.33, 8.92, 14.67], [-6.32, 10.34, 16.25], [-6.32, 7.38, 16.18], [-8.42, 7.37, 16.32], [-8.4, 10.33, 16.08], [-8.3, 9.02, 17.68], [-6.31, 5.95, 17.63], [-6.4, 10.45, 19.06], [-8.47, 10.45, 19.07], [-2.11, 1.37, 7.53], [-4.22, 1.12, 7.11], [-4.21, 0.1, 8.86], [-2.12, 2.93, 8.7], [-2.11, 4.39, 10.14], [-2.11, 1.42, 10.18], [-4.21, 1.4, 10.36], [-4.22, 4.31, 10.01], [-4.2, 3.01, 11.7], [-2.11, 11.86, 11.68], [-2.1, 1.49, 13.18], [-2.1, 4.46, 13.18], [-4.21, 4.46, 13.18], [-4.21, 1.49, 13.18], [-4.2, 0.04, 14.66], [-2.11, 2.94, 14.66], [-2.12, 4.38, 16.16], [-2.11, 1.43, 16.24], [-4.21, 1.35, 16.36], [-4.22, 4.4, 16.03], [-4.25, 3.1, 17.51], [-2.09, 11.86, 17.61], [-2.1, 4.45, 18.85], [-4.21, 4.26, 19.09], [-2.11, 7.32, 7.53], [-4.22, 7.07, 7.11], [-4.21, 6.05, 8.86], [-2.12, 8.88, 8.7], [-2.11, 10.34, 10.14], [-2.11, 7.37, 10.18], [-4.21, 7.35, 10.36], [-4.22, 10.27, 10.01], [-4.2, 8.96, 11.7], [-2.11, 5.91, 11.68], [-2.1, 7.44, 13.18], [-2.1, 10.42, 13.18], [-4.21, 10.42, 13.18], [-4.21, 7.44, 13.18], [-4.21, 5.99, 14.65], [-2.12, 8.9, 14.66], [-2.09, 10.33, 16.19], [-2.12, 7.41, 16.21], [-4.22, 7.3, 16.31], [-4.21, 10.37, 16.05], [-4.27, 9.03, 17.5], [-2.12, 5.94, 17.6], [-1.99, 10.3, 18.88], [-4.1, 10.23, 19.0], [-10.53, 1.37, 7.53], [-0.01, 1.12, 7.11], [-0.0, 0.1, 8.86], [-10.53, 2.93, 8.7], [-10.53, 4.39, 10.14], [-10.52, 1.42, 10.18], [-0.0, 1.4, 10.36], [-0.01, 4.31, 10.01], [-12.62, 3.01, 11.7], [-10.53, 11.86, 11.68], [-10.52, 1.49, 13.18], [-10.52, 4.46, 13.18], [0.0, 4.46, 13.18], [0.0, 1.49, 13.18], [-12.58, 0.03, 14.66], [-10.51, 2.97, 14.65], [-10.52, 4.43, 16.17], [-10.51, 1.42, 16.13], [-12.62, 1.38, 16.31], [-0.01, 4.39, 16.01], [-0.03, 3.09, 17.51], [-10.5, 0.02, 17.58], [-10.57, 4.4, 18.89], [-0.03, 4.39, 19.01], [-10.53, 7.32, 7.53], [-0.01, 7.07, 7.11], [-0.0, 6.05, 8.86], [-10.53, 8.88, 8.7], [-10.53, 10.34, 10.14], [-10.52, 7.37, 10.18], [-0.0, 7.35, 10.36], [-0.01, 10.27, 10.01], [-12.62, 8.96, 11.7], [-10.53, 5.91, 11.68], [-10.52, 7.44, 13.18], [-10.52, 10.42, 13.18], [0.0, 10.42, 13.18], [0.0, 7.44, 13.18], [-12.59, 5.99, 14.66], [-10.5, 8.9, 14.66], [-10.49, 10.38, 16.14], [-10.51, 7.34, 16.17], [-0.01, 7.34, 16.3], [-12.61, 10.33, 16.01], [-12.59, 9.04, 17.54], [-10.56, 5.93, 17.6], [-10.53, 10.47, 18.86], [-12.58, 10.44, 18.96], [-2.87, 6.15, 31.29], [-3.87, 8.13, 29.59], [-4.89, 6.15, 27.89], [-2.62, 6.17, 24.69], [-3.71, 8.08, 23.07], [-4.74, 6.25, 21.31], [-9.19, 6.15, 31.29], [-10.18, 8.13, 29.59], [-11.2, 6.15, 27.89], [-9.01, 6.05, 24.76], [-9.81, 7.97, 23.05], [-10.94, 6.2, 21.22], [-12.34, 4.17, 31.29], [-0.72, 6.14, 29.59], [-1.73, 4.17, 27.89], [-12.14, 4.2, 24.55], [-0.49, 6.3, 22.91], [-1.66, 4.11, 21.61], [-2.87, 2.18, 31.29], [-3.87, 4.16, 29.59], [-4.89, 2.18, 27.89], [-2.58, 2.26, 24.69], [-3.92, 4.23, 23.13], [-4.7, 2.13, 21.41], [-6.03, 4.17, 31.29], [-7.03, 6.14, 29.59], [-8.05, 4.17, 27.89], [-5.87, 4.22, 24.91], [-6.82, 6.3, 23.14], [-7.59, 4.1, 21.63], [-9.19, 2.18, 31.29], [-10.18, 4.16, 29.59], [-11.2, 2.18, 27.89], [-9.02, 2.23, 24.74], [-10.0, 4.14, 22.88], [-10.95, 2.18, 21.03], [-12.34, 0.2, 31.29], [-0.72, 2.17, 29.59], [-1.73, 0.2, 27.89], [-12.11, 0.15, 24.63], [-0.36, 2.05, 22.95], [-1.65, 0.23, 21.27], [-2.87, 10.12, 31.29], [-3.87, 0.19, 29.59], [-4.89, 10.12, 27.89], [-2.68, 10.1, 24.75], [-3.69, 0.29, 23.19], [-4.82, 10.17, 21.65], [-6.03, 0.2, 31.29], [-7.03, 2.17, 29.59], [-8.05, 0.2, 27.89], [-5.84, 0.1, 24.88], [-6.73, 2.06, 23.29], [-7.71, 0.38, 21.31], [-9.19, 10.12, 31.29], [-10.18, 0.19, 29.59], [-11.2, 10.12, 27.89], [-9.09, 10.15, 24.75], [-9.88, 0.36, 22.95], [-10.93, 10.04, 21.59], [-12.34, 8.14, 31.29], [-0.72, 10.11, 29.59], [-1.73, 8.14, 27.89], [-12.11, 8.16, 24.61], [-0.71, 10.12, 22.94], [-1.61, 8.18, 21.1], [-6.03, 8.14, 31.29], [-7.03, 10.11, 29.59], [-8.05, 8.14, 27.89], [-5.84, 8.2, 24.8], [-7.06, 10.12, 23.07], [-7.79, 8.07, 21.19]], "relaxed_positions_A": [[-6.32, 1.37, 7.53], [-8.43, 1.12, 7.11], [-8.42, 0.1, 8.86], [-6.32, 2.93, 8.7], [-6.32, 4.39, 10.14], [-6.32, 1.42, 10.18], [-8.42, 1.4, 10.36], [-8.42, 4.31, 10.01], [-8.41, 3.01, 11.7], [-6.32, 11.86, 11.68], [-6.31, 1.49, 13.18], [-6.31, 4.46, 13.18], [-8.42, 4.46, 13.18], [-8.42, 1.49, 13.18], [-8.41, 0.03, 14.65], [-6.31, 2.95, 14.66], [-6.32, 4.39, 16.19], [-6.31, 1.41, 16.17], [-8.42, 1.4, 16.26], [-8.42, 4.42, 16.07], [-8.4, 3.07, 17.55], [-6.32, 11.85, 17.63], [-6.31, 4.49, 18.96], [-8.48, 4.41, 18.99], [-6.32, 7.32, 7.53], [-8.43, 7.07, 7.11], [-8.42, 6.05, 8.86], [-6.32, 8.88, 8.7], [-6.32, 10.34, 10.14], [-6.32, 7.37, 10.18], [-8.42, 7.35, 10.36], [-8.42, 10.27, 10.01], [-8.41, 8.96, 11.7], [-6.32, 5.91, 11.68], [-6.31, 7.44, 13.18], [-6.31, 10.42, 13.18], [-8.42, 10.42, 13.18], [-8.42, 7.44, 13.18], [-8.42, 5.98, 14.66], [-6.31, 8.91, 14.66], [-6.31, 10.34, 16.2], [-6.31, 7.36, 16.15], [-8.41, 7.34, 16.28], [-8.4, 10.37, 16.08], [-8.39, 9.01, 17.57], [-6.3, 5.9, 17.62], [-6.32, 10.44, 18.99], [-8.43, 10.28, 19.11], [-2.11, 1.37, 7.53], [-4.22, 1.12, 7.11], [-4.21, 0.1, 8.86], [-2.12, 2.93, 8.7], [-2.11, 4.39, 10.14], [-2.11, 1.42, 10.18], [-4.21, 1.4, 10.36], [-4.22, 4.31, 10.01], [-4.2, 3.01, 11.7], [-2.11, 11.86, 11.68], [-2.1, 1.49, 13.18], [-2.1, 4.46, 13.18], [-4.21, 4.46, 13.18], [-4.21, 1.49, 13.18], [-4.21, 0.03, 14.66], [-2.11, 2.94, 14.65], [-2.12, 4.38, 16.14], [-2.11, 1.39, 16.2], [-4.21, 1.39, 16.28], [-4.22, 4.42, 16.07], [-4.23, 3.06, 17.56], [-2.07, 11.83, 17.61], [-2.12, 4.48, 18.89], [-4.2, 4.35, 19.08], [-2.11, 7.32, 7.53], [-4.22, 7.07, 7.11], [-4.21, 6.05, 8.86], [-2.12, 8.88, 8.7], [-2.11, 10.34, 10.14], [-2.11, 7.37, 10.18], [-4.21, 7.35, 10.36], [-4.22, 10.27, 10.01], [-4.2, 8.96, 11.7], [-2.11, 5.91, 11.68], [-2.1, 7.44, 13.18], [-2.1, 10.42, 13.18], [-4.21, 10.42, 13.18], [-4.21, 7.44, 13.18], [-4.21, 5.98, 14.65], [-2.1, 8.91, 14.65], [-2.1, 10.35, 16.18], [-2.11, 7.38, 16.16], [-4.21, 7.35, 16.25], [-4.2, 10.37, 16.07], [-4.24, 9.02, 17.55], [-2.11, 5.91, 17.58], [-2.05, 10.32, 18.93], [-4.13, 10.37, 18.99], [-10.53, 1.37, 7.53], [-0.01, 1.12, 7.11], [-0.0, 0.1, 8.86], [-10.53, 2.93, 8.7], [-10.53, 4.39, 10.14], [-10.52, 1.42, 10.18], [-0.0, 1.4, 10.36], [-0.01, 4.31, 10.01], [-12.62, 3.01, 11.7], [-10.53, 11.86, 11.68], [-10.52, 1.49, 13.18], [-10.52, 4.46, 13.18], [0.0, 4.46, 13.18], [0.0, 1.49, 13.18], [-12.62, 0.03, 14.65], [-10.52, 2.96, 14.65], [-10.53, 4.39, 16.18], [-10.52, 1.42, 16.16], [-12.62, 1.39, 16.25], [-0.01, 4.42, 16.05], [-0.04, 3.06, 17.52], [-10.51, -0.05, 17.59], [-10.57, 4.37, 18.95], [-0.03, 4.34, 19.05], [-10.53, 7.32, 7.53], [-0.01, 7.07, 7.11], [-0.0, 6.05, 8.86], [-10.53, 8.88, 8.7], [-10.53, 10.34, 10.14], [-10.52, 7.37, 10.18], [-0.0, 7.35, 10.36], [-0.01, 10.27, 10.01], [-12.62, 8.96, 11.7], [-10.53, 5.91, 11.68], [-10.52, 7.44, 13.18], [-10.52, 10.42, 13.18], [0.0, 10.42, 13.18], [0.0, 7.44, 13.18], [-12.62, 5.98, 14.65], [-10.51, 8.89, 14.66], [-10.5, 10.33, 16.15], [-10.51, 7.33, 16.2], [-0.0, 7.34, 16.25], [-12.61, 10.37, 16.05], [-12.58, 9.01, 17.51], [-10.56, 5.87, 17.62], [-10.51, 10.42, 18.9], [-12.6, 10.3, 19.03], [-2.97, 6.15, 31.52], [-3.97, 8.13, 29.82], [-4.99, 6.15, 28.13], [-2.71, 6.16, 24.82], [-3.86, 8.09, 23.23], [-4.83, 6.18, 21.51], [-9.28, 6.15, 31.52], [-10.28, 8.13, 29.82], [-11.3, 6.15, 28.13], [-9.11, 6.08, 24.91], [-9.97, 8.03, 23.22], [-11.01, 6.18, 21.35], [-12.44, 4.17, 31.52], [-0.81, 6.14, 29.82], [-1.83, 4.17, 28.13], [-12.23, 4.18, 24.67], [-0.58, 6.25, 23.04], [-1.72, 4.12, 21.64], [-2.97, 2.18, 31.52], [-3.97, 4.16, 29.82], [-4.99, 2.18, 28.13], [-2.66, 2.19, 24.78], [-3.9, 4.2, 23.29], [-4.78, 2.15, 21.51], [-6.13, 4.17, 31.52], [-7.13, 6.14, 29.82], [-8.14, 4.17, 28.13], [-5.92, 4.16, 25.04], [-6.91, 6.19, 23.35], [-7.67, 4.12, 21.69], [-9.28, 2.18, 31.52], [-10.28, 4.16, 29.82], [-11.3, 2.18, 28.13], [-9.09, 2.23, 24.88], [-10.01, 4.16, 23.06], [-10.98, 2.21, 21.24], [-12.44, 0.2, 31.52], [-0.81, 2.17, 29.82], [-1.83, 0.2, 28.13], [-12.21, 0.15, 24.7], [-0.46, 2.07, 23.06], [-1.7, 0.19, 21.35], [-2.97, 10.12, 31.52], [-3.97, 0.19, 29.82], [-4.99, 10.12, 28.13], [-2.77, 10.11, 24.86], [-3.83, 0.23, 23.24], [-4.94, 10.09, 21.67], [-6.13, 0.2, 31.52], [-7.13, 2.17, 29.82], [-8.14, 0.2, 28.13], [-5.88, 0.15, 25.02], [-6.83, 2.14, 23.38], [-7.78, 0.25, 21.51], [-9.28, 10.12, 31.52], [-10.28, 0.19, 29.82], [-11.3, 10.12, 28.13], [-9.18, 10.13, 24.91], [-9.89, 0.29, 23.14], [-11.0, 10.09, 21.67], [-12.44, 8.14, 31.52], [-0.81, 10.11, 29.82], [-1.83, 8.14, 28.13], [-12.26, 8.14, 24.73], [-0.81, 10.11, 23.06], [-1.74, 8.2, 21.26], [-6.13, 8.14, 31.52], [-7.13, 10.11, 29.82], [-8.14, 8.14, 28.13], [-5.91, 8.15, 25.02], [-7.0, 10.09, 23.37], [-7.87, 8.08, 21.52]], "largest_force_eV_per_A": 0.07}, "run_times": ["structure search with the learned potential PET-MAD and D3 (216 atoms): 312 s on 16 vCPUs (AMD EPYC).", "r²SCAN+rVV10 relaxation of a slab in our DFT code, 3 runs (72 to 216 atoms): 229 to 1,861 s each on 16 vCPUs (Intel Xeon).", "r²SCAN+rVV10 single point of a slab in our DFT code (216 atoms): 1,068 s on 60 vCPUs (Intel Xeon).", "r²SCAN+rVV10 single point of a slab in our DFT code, 2 runs (72 to 144 atoms): 248 to 272 s each on 16 vCPUs (Intel Xeon)."]}